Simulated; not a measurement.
{"formula": "CrO(PO4)", "space_group": "Pnma", "property": "band gap", "method": {"name": "HSE06, without phonons or spin–orbit coupling", "program": "dft", "known_error": "In our tests on 44 magnetic insulators of 3d metals, HSE06 missed the measured gap, mostly an edge of absorption, by 0.7 eV on average, and was usually too wide."}, "notes": ["HSE06's band edges were sought on its k-mesh, at points where the ground state's bands lie at or near their edges, and where its own levels pointed to a narrower gap. So a place that symmetry doesn't fix is usually taken from those bands, and is only rough.", "Excitations within a partly filled d shell can absorb light far below this gap.", "Coordinates of k are in the reciprocal axes of the conventional cell.", "The remaining notes are on the crystal's structure and ground state.", "r²SCAN+U can choose the wrong magnetic order, or give one to a crystal that really has none."], "caution": "The crystal's structure or ground state is in some doubt; see the notes after the results.", "structure": {"cell": {"a": 7.92, "b": 6.003, "c": 7.062}, "sites": [["Cr", "4c", 0.1891, 0.25, 0.2089], ["P", "4c", 0.3804, 0.25, 0.6081], ["O", "4c", 0.0514, 0.25, 0.9927], ["O", "4c", 0.2329, 0.25, 0.4685], ["O", "4c", 0.3688, 0.25, 0.1273], ["O", "8d", 0.1325, 0.5485, 0.2422]], "relaxed_in": "r²SCAN+U (U = 1 eV on Cr)", "starting_structure": "a calculated one from the Alexandria database"}, "values": {"band_gap_eV": 3.2, "gap_type": "indirect", "valence_top_at": "zone-boundary point k = (0.5, 0, 0)", "conduction_bottom_at": "Γ", "least_direct_gap_eV": 3.24, "least_direct_gap_at": "near k = (0, 0, 0.33)", "sizes_of_the_largest_moments_within_atomic_spheres_μB": {"Cr": 0.85, "O": 0.21}}, "ground_state": {"method": "r²SCAN+U", "program": "dft", "energy_above_hull_meV_per_atom": 32, "band_gap_eV": 1.72, "magnetic_order": "antiferromagnetic"}, "notes_on_the_results": {"notes": ["The remaining notes are on the crystal's structure and ground state.", "Another structure of this formula, one from the Materials Project in space group P4/n, lies 6 meV per atom below the crystal."]}, "run_times": {"this_property": ["HSE06 single point with band energies (28 atoms, 36 k-points, bands at 6 k-points, spin-polarised): 2.2 min on 16 vCPUs (AMD EPYC)."]}}